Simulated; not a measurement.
{"formula": "C20H13IO2S", "space_group": "P-1", "property": "spin–orbit splittings at the band edges", "method": {"name": "r²SCAN with spin–orbit coupling", "program": "dft", "known_error": "In our tests on 11 semiconductors with no atom heavier than tellurium, r²SCAN's split-off energies were typically 5% under the measured ones (in Carrier and Wei, arXiv:cond-mat/0403409), while its gaps are usually too narrow, and its spin splittings have had only one test against measurement (Sakano et al., arXiv:1205.3005)."}, "notes": ["The bands, and so the gap, were made self-consistent with spin–orbit coupling, with no atom moved.", "The crystal has an inversion, which with time reversal keeps every level twofold, so no band's spins are split.", "Coordinates of k are in the reciprocal axes of the conventional cell.", "The remaining notes are on the crystal's structure and ground state.", "In a crystal of molecules, the gap in r²SCAN+rVV10 was typically 35 to 45% narrower than by G₀W₀ in our tests."], "values": {"r²SCAN_gap_without_the_coupling_eV": 3.0, "r²SCAN_gap_with_the_coupling_eV": 2.96, "valence_top_at": "zone-boundary point k = (0, 0.5, 0)", "conduction_bottom_at": "zone-boundary point k = (0, 0.5, −0.5)", "valence_spin_splitting_meV": 0, "valence_spin_splitting_coefficient_α_eV_Å": 0, "conduction_spin_splitting_meV": 0, "conduction_spin_splitting_coefficient_α_eV_Å": 0}, "structure": {"cell": {"a": 9.258, "b": 9.704, "c": 10.223, "alpha": 115.68, "beta": 93.61, "gamma": 99.32}, "sites": [["C", "2i", 0.0215, 0.2192, 0.142], ["C", "2i", 0.0428, 0.2322, 0.0141], ["C", "2i", 0.0726, 0.8263, 0.1019], ["C", "2i", 0.0883, 0.323, 0.5418], ["C", "2i", 0.117, 0.849, 0.8438], ["C", "2i", 0.1346, 0.1828, 0.4725], ["C", "2i", 0.1215, 0.4108, 0.6934], ["C", "2i", 0.21, 0.8962, 0.0873], ["C", "2i", 0.2141, 0.1291, 0.5553], ["C", "2i", 0.2009, 0.3575, 0.7758], ["C", "2i", 0.2339, 0.9066, 0.9583], ["C", "2i", 0.2459, 0.2166, 0.7084], ["C", "2i", 0.2628, 0.9831, 0.4836], ["C", "2i", 0.3047, 0.7613, 0.4704], ["C", "2i", 0.3116, 0.9101, 0.3512], ["C", "2i", 0.3139, 0.6388, 0.5031], ["C", "2i", 0.3391, 0.7638, 0.3397], ["C", "2i", 0.3602, 0.5122, 0.3977], ["C", "2i", 0.3875, 0.6374, 0.2354], ["C", "2i", 0.3969, 0.5137, 0.2673], ["H", "2i", 0.0247, 0.3629, 0.4774], ["H", "2i", 0.0549, 0.8173, 0.2019], ["H", "2i", 0.1139, 0.2635, 0.2302], ["H", "2i", 0.1047, 0.1117, 0.3549], ["H", "2i", 0.0857, 0.5204, 0.7479], ["H", "2i", 0.1506, 0.2858, 0.004], ["H", "2i", 0.1354, 0.8603, 0.7449], ["H", "2i", 0.2283, 0.4276, 0.8937], ["H", "2i", 0.2874, 0.6411, 0.6057], ["H", "2i", 0.3084, 0.1746, 0.7716], ["H", "2i", 0.3416, 0.9595, 0.9464], ["H", "2i", 0.3687, 0.4126, 0.4175], ["H", "2i", 0.4173, 0.6369, 0.1346], ["O", "2i", 0.2583, 0.8938, 0.5568], ["O", "2i", 0.4967, 0.9517, 0.1783], ["S", "2i", 0.3592, 0.9995, 0.2379], ["I", "2i", 0.468, 0.3203, 0.1117]], "relaxed_in": "r²SCAN+rVV10", "starting_structure": "a measured one from the Crystallography Open Database"}, "ground_state": {"method": "r²SCAN+rVV10", "program": "dft", "energy_above_hull_meV_per_atom": 244, "magnetic_order": "none"}, "notes_on_the_results": {"notes": ["Without the coupling, neither edge is a threefold level that lies clear of the other bands, so no split-off energy is given."]}, "run_times": {"this_property": ["r²SCAN single point, 2 runs (74 atoms): 6 s (18 k-points) and 26 s (60 k-points) on 16 vCPUs.", "r²SCAN single point with band energies, 2 runs (74 atoms, 18 k-points): 38 s (bands at 59 k-points) and 67 s (bands at 83 k-points) on 16 vCPUs (Intel Xeon).", "r²SCAN+SOC single point with band energies (74 atoms, 18 k-points, with a search for the band edges over many further k-points): 57 s on 16 vCPUs (Intel Xeon).", "Together these used 52 vCPU-minutes."]}}